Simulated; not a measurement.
{"formula": "Co", "space_group": "Fm-3m", "property": "a calculation that gave no result", "of": {"calculation": "a random alloy's supercell", "settings": {"element": "Co", "by": "Cu", "share": 0.5}}, "method": {"name": "a random alloy's supercell, for the crystal as relaxed in r²SCAN", "program": "dft"}, "notes": ["The remaining notes are on the crystal's structure and ground state.", "A real form can lie above another if it is made at high pressure or temperature. DFT can also misrank two forms, as r²SCAN puts rutile above anatase, and hcp Co above bcc.", "r²SCAN can give a metal moments that are too large, or that the real one lacks, and can choose the wrong order."], "structure": {"cell": {"a": 3.513}, "sites": [["Co", "4a", 0, 0, 0]], "relaxed_in": "r²SCAN", "starting_structure": "a measured one from the Crystallography Open Database"}, "ground_state": {"method": "r²SCAN", "program": "dft", "energy_above_hull_meV_per_atom": 6, "magnetic_order": "ferromagnetic"}, "notes_on_the_results": {"notes": ["It was stopped before it finished.", "The remaining notes are on the crystal's structure and ground state.", "The crystal lies 6 meV per atom above another structure of this formula, one from the Materials Project in space group Im-3m."]}, "run_times": {"this_calculation": ["The learned potential PET-MAD, first guess at the structure, which DFT may not use (1 atom): 6 s on 4 vCPUs (AMD EPYC).", "r²SCAN single point, 3 runs (1 atom): from 1 s (17×17×17 k-mesh, light settings) to 5 s (17×17×17 k-mesh, spin-polarised, light settings) on 4 vCPUs (Intel Xeon), summing to 8 s.", "r²SCAN relaxation, 2 runs (1 atom): 3 s (20×20×20 k-mesh, 3 steps) and 11 s (26×26×26 k-mesh, 4 steps) on 4 vCPUs.", "r²SCAN relaxation (63 atoms, 4×4×4 k-mesh, spin-polarised, 7 steps): 14 h on 16 vCPUs (AMD EPYC).", "r²SCAN single point with band energies (1 atom, 16×16×16 k-mesh, bands at 515 k-points): 2 s on 4 vCPUs (AMD EPYC).", "The learned potential PET-OMat, relaxations of the shaken end members, with the choice of their supercell (63 atoms): 24 s on 4 vCPUs (AMD EPYC).", "icet and the learned potential PET-OMat, search for a special quasirandom structure, and its relaxation to start DFT from (63 atoms): 33 s on 4 vCPUs (AMD EPYC).", "r²SCAN single point, with its SCF unconverged, 2 runs (63 atoms, 150 k-points, spin-polarised): 8.6 to 14 h each on 32 vCPUs (AMD EPYC).", "r²SCAN single point, out of memory (63 atoms, 150 k-points, spin-polarised): 12 s on 32 vCPUs (AMD EPYC).", "Together these used 964 vCPU-hours."]}}